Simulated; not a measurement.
{"formula": "YAg2Zn2", "space_group": "I4/mmm", "property": "plasma frequency and Fermi velocity", "method": {"name": "r²SCAN", "program": "The DFT code and BoltzTraP2 26.3.1", "known_error": "In our tests on 28 metals, its plasma frequencies missed the measured ones by 13% in the median and were mostly too high, most of all in the magnets Fe and FeSn, at 1.7 and 2.6 times the measured."}, "notes": ["BoltzTraP2 interpolated the bands from 187 irreducible k-points. The sums over the Fermi surface are at 300 K, without spin–orbit coupling. The plasma frequency is Drude's, unscreened. All electrons are taken to have one mean free path λ, which isn't calculated. Correlations that make electrons heavier are left out."], "values": {"plasma_frequency_eV": 6.14, "rms_fermi_velocity_1e5_m_per_s": 7.59, "resistivity_times_mean_free_path_1e-16_ohm_m2": 10.3, "lowest_plasma_frequency_eV": 6.07, "highest_plasma_frequency_eV": 6.18, "resistivity_times_mean_free_path_along_best_axis_1e-16_ohm_m2": 9.89, "resistivity_times_mean_free_path_along_worst_axis_1e-16_ohm_m2": 11.3}, "structure": {"cell": {"a": 4.106, "c": 11.382}, "sites": [["Y", "2a", 0, 0, 0], ["Ag", "4d", 0, 0.5, 0.25], ["Zn", "4e", 0, 0, 0.3937]], "relaxed_in": "r²SCAN", "starting_structure": "a calculated one from the Alexandria database"}, "ground_state": {"method": "r²SCAN", "program": "dft", "energy_above_hull_meV_per_atom": 72, "magnetic_order": "none"}, "notes_on_the_results": {"notes": ["The plasma frequency is 6.18 eV in the ab plane and 6.07 along c, with a root mean square of 6.14. On their own k-mesh, these sums have 0.48 states per eV and atom at the Fermi level.", "The resistivity times λ is 9.89 × 10⁻¹⁶ Ω m² in the ab plane and 11.3 along c, with a harmonic mean of 10.3."]}, "run_times": {"this_property": ["r²SCAN single point with band energies, 3 runs (5 atoms, 512 k-points): from 11 s (bands at 87 k-points) to 25 s (bands at 320 k-points) on 4 vCPUs (Intel Xeon), summing to 50 s.", "BoltzTraP2, band interpolation and Boltzmann transport, 2 runs (5 atoms, 5 bands): 8 s (87 irreducible k-points) and 10 s (187 irreducible k-points) on 4 vCPUs (AMD EPYC).", "Together these used 4.5 vCPU-minutes."]}}